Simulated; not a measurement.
{"formula": "CsLuP2O7", "space_group": "P2_1/c", "property": "spin–orbit splittings at the band edges", "method": {"name": "r²SCAN with spin–orbit coupling", "program": "dft", "known_error": "In our tests on 11 semiconductors with no atom heavier than tellurium, r²SCAN's split-off energies were typically 5% under the measured ones (in Carrier and Wei, arXiv:cond-mat/0403409), while its gaps are usually too narrow, and its spin splittings have had only one test against measurement (Sakano et al., arXiv:1205.3005)."}, "notes": ["The bands, and so the gap, were made self-consistent with spin–orbit coupling, with no atom moved.", "The crystal has an inversion, which with time reversal keeps every level twofold, so no band's spins are split.", "r²SCAN puts lutetium's filled 4f level too high, so it may form the valence top here or mix into it, where a real crystal's doesn't.", "Coordinates of k are in the reciprocal axes of the conventional cell.", "The remaining notes are on the crystal's structure and ground state.", "The gap in r²SCAN is typically 20 to 30% too narrow, by our tests."], "structure": {"cell": {"a": 7.898, "b": 10.751, "c": 8.74, "beta": 104.49}, "sites": [["Cs", "4e", 0.1967, 0.1917, 0.0515], ["Lu", "4e", 0.2371, 0.5996, 0.2552], ["P", "4e", 0.1313, 0.5956, 0.8251], ["P", "4e", 0.4252, 0.6292, 0.6835], ["O", "4e", -0.0016, 0.0019, 0.769], ["O", "4e", 0.0863, 0.727, 0.7624], ["O", "4e", 0.1523, 0.5857, 0.0006], ["O", "4e", 0.3186, 0.559, 0.7947], ["O", "4e", 0.3246, 0.6044, 0.5148], ["O", "4e", 0.395, 0.0695, 0.773], ["O", "4e", 0.4371, 0.7341, 0.2286]], "relaxed_in": "r²SCAN", "starting_structure": "a calculated one from the Materials Project"}, "values": {"r²SCAN_gap_without_the_coupling_eV": 5.88, "r²SCAN_gap_with_the_coupling_eV": 5.83, "valence_top_at": "zone-boundary point k = (0.5, 0, 0)", "conduction_bottom_at": "Γ", "valence_spin_splitting_meV": 0, "valence_spin_splitting_coefficient_α_eV_Å": 0, "conduction_spin_splitting_meV": 0, "conduction_spin_splitting_coefficient_α_eV_Å": 0}, "ground_state": {"method": "r²SCAN", "program": "dft", "energy_above_hull_meV_per_atom": 0, "magnetic_order": "none"}, "notes_on_the_results": {"notes": ["Without the coupling, neither edge is a threefold level that lies clear of the other bands, so no split-off energy is given."]}, "run_times": {"this_property": ["r²SCAN+SOC single point with band energies (44 atoms, 16 k-points, with a search for the band edges over many further k-points): 58 s on 16 vCPUs (AMD EPYC)."]}}